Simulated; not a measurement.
{"formula": "C20H20F6O4PS12", "space_group": "P-1", "property": "vacancy", "of": {"defect": "F vacancy", "charge": 0}, "method": {"name": "r²SCAN+rVV10 supercell, relaxed in a fixed cell", "program": "dft", "known_error": "In 25 pure metals the vacancy's energy was 0.3 eV from the measured one on average and up to 1.1 eV off; no alloy or metallic compound was checked, and of magnetic compounds only two oxides, whose O vacancies were 0.3 and 0.9 eV too high."}, "notes": ["An element's sites are numbered in the order in which the structure lists them."], "caution": "The crystal's structure or ground state is in some doubt; see the notes after the results.", "structure": {"cell": {"a": 5.662, "b": 8.867, "c": 15.851, "alpha": 101.98, "beta": 97.56, "gamma": 106.81}, "sites": [["C", "2i", 0.2915, 0.6058, 0.093], ["C", "2i", 0.3202, 0.4289, 0.1796], ["C", "2i", 0.3444, 0.9613, 0.2574], ["C", "2i", 0.3751, 0.369, 0.6416], ["C", "2i", 0.3702, 0.9733, 0.7257], ["C", "2i", 0.3938, 0.527, 0.3569], ["C", "2i", 0.3991, 0.5342, 0.8206], ["C", "2i", 0.4292, 0.3431, 0.903], ["C", "2i", 0.496, 0.162, 0.4158], ["C", "2i", 0.4956, 0.2539, 0.4964], ["H", "2i", 0.1919, 0.5007, 0.0369], ["H", "2i", 0.2209, 0.3244, 0.1229], ["H", "2i", 0.2174, 0.7045, 0.0877], ["H", "2i", 0.2568, 1.0273, 0.2194], ["H", "2i", 0.2852, 0.0572, 0.7028], ["H", "2i", 0.274, 0.8313, 0.225], ["H", "2i", 0.3289, 0.2356, 0.8483], ["H", "2i", 0.3489, 0.6452, 0.8261], ["H", "2i", 0.3037, 0.9475, 0.7845], ["H", "2i", 0.384, 0.3167, 0.964], ["P", "1a", 0, 0, 0], ["O", "2i", 0.2405, 0.5629, 0.1732], ["O", "2i", 0.3359, 0.4743, 0.892], ["S", "2i", 0.1854, 0.3856, 0.718], ["S", "2i", 0.2249, 0.3553, 0.2714], ["S", "2i", 0.2527, 0.9811, 0.3636], ["S", "2i", 0.246, 0.2016, 0.5499], ["S", "2i", 0.2521, 0.5748, 0.4453], ["S", "2i", 0.2632, 0.7819, 0.6405], ["F", "2i", 0.0271, 0.8274, 0.0099], ["F", "2i", 0.0714, 0.967, 0.9034], ["F", "2i", 0.2945, 0.0903, 0.0451]], "relaxed_in": "r²SCAN+rVV10", "starting_structure": "a measured one from the Crystallography Open Database"}, "values": {"formation_energy_with_its_atom_put_in_its_element_eV": null, "element_as": null, "change_of_net_moment_muB": null}, "ground_state": {"method": "r²SCAN+rVV10", "program": "dft", "energy_above_hull_meV_per_atom": 219, "magnetic_order": "none"}, "notes_on_the_results": {"notes": ["Its energy isn't settled. It seems to shift the Fermi level of so small a supercell, which can make its energy far too high. In a supercell of 126 atoms that repeats every 9.0 Å, the calculation gave 5.12 eV for the vacancy on F1, against F₂ molecules. A lone vacancy's energy in this crystal may be very different, so nothing here counts as a value. A learned potential (PET-OMat) gave DFT its first guess.", "The remaining notes are on the crystal's structure and ground state.", "Its volume ends 5% smaller than in the measured structure from which it began. The calculation leaves out thermal and zero-point expansion.", "The ground state's Fermi level lies about 0.6 eV above a gap of about 0.7 eV, with 3 electrons between them for every 63 atoms, and about 0.2 eV below a gap of about 1.8 eV, with 1 hole between them for every 63 atoms. A functional without exact exchange, or a high symmetry, can spread out a carrier that the real crystal traps."]}, "run_times": {"this_property": ["Choice of a supercell: 1 s on 16 vCPUs (Intel Xeon).", "The learned potential PET-OMat, relaxations of a supercell with a vacancy (125 atoms, 3 defect positions): 7.0 min on 16 vCPUs (AMD EPYC).", "r²SCAN+rVV10 relaxation in a fixed cell, 10 runs (12 k-points): from 2.3 min (125 atoms, 15 steps) to 9.6 min (125 atoms, 26 steps) on 16 vCPUs (Intel Xeon), summing to 43 min.", "r²SCAN+rVV10 single point, 9 runs: from 18 s (63 atoms, 24 k-points) to 11 min (125 atoms, 120 k-points) on 16 vCPUs (Intel Xeon), summing to 41 min.", "Together these used 24 vCPU-hours.", "Its runs, timed or not, include those on the perfect crystal, but not any shared ones behind its element's energy."]}}